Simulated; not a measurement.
{"formula": "Ti3SnC2", "space_group": "P6_3/mmc", "property": "Bader charges", "method": {"name": "r²SCAN, with Bader's analysis of the density", "program": "our DFT code", "known_error": "In our tests on over 100 crystals, our DFT code's and VASP's mean charges of an element differed by 0.01 e in the median, and by about 0.3 e at most, in perchlorates, where our DFT code's match a calculation with all the electrons."}, "notes": ["Sites are numbered by element in the order of the structure's list, and are given only where an element's atoms differ by 0.05 e or more.", "A Bader charge is not an oxidation state: in a salt it's usually smaller, and in an alloy it also counts how the atoms share the space.", "Our own script averages the atoms' charges, and gives any maximum of the density on a bond between two like atoms of a non-metal or metalloid to those atoms.", "Electrons between the atoms, as in an electride, count as an atom's unless the density has a maximum there.", "The values leave out spin–orbit coupling."], "structure": {"cell": {"a": 3.138, "c": 18.67}, "sites": [["Ti", "2a", 0, 0, 0], ["Ti", "4f", "1/3", "2/3", 0.1245], ["Sn", "2b", 0, 0, 0.25], ["C", "4f", "1/3", "2/3", 0.5685]], "relaxed_in": "r²SCAN", "starting_structure": "a calculated one from the Materials Project"}, "values": {"mean_charges_e": {"Ti": 1.6, "Sn": -0.85, "C": -1.97}, "charges_of_unlike_sites_e": {"Ti1": 1.74, "Ti2": 1.53}, "mean_basin_volumes_Å3": {"Ti": 9.1, "Sn": 25.6, "C": 13.3}}, "ground_state": {"method": "r²SCAN", "program": "our DFT code", "energy_above_hull_meV_per_atom": 0, "magnetic_order": "none"}, "run_times": {"this_property": ["Our DFT code, r²SCAN single point with Bader charges (12 atoms, 768 k-points): 21 s on 4 vCPUs (AMD EPYC)."]}}